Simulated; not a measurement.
{"formula": "NaHgOsO4", "space_group": "Cmcm", "property": "refractive index and optical absorption", "method": {"name": "r²SCAN+rVV10 by independent particles, moved to HSE06's gap, without excitons, local fields, phonons or spin–orbit coupling", "program": "dft", "known_error": "We have no test on magnets, and in our tests on 54 other crystals with direct gaps over 1.2 eV, it missed the refractive index measured below the gap by 3% on average."}, "notes": ["Spin–orbit coupling, which is left out, may change the gap and this spectrum.", "The onsets share the error of HSE06's gap. In our one test on a magnet of a 4d or 5d metal HSE06's gap was about 2 eV wider than the measured one, and in 44 magnetic insulators of 3d metals it missed by 0.7 eV on average.", "The remaining notes are on the crystal's structure and ground state.", "Without a U, the gap in r²SCAN+rVV10 of a compound with moments on an open d shell can be several times too narrow.", "The magnetic orders were compared without spin–orbit coupling, which is strong on Os, and can change which is lowest.", "r²SCAN+rVV10 can choose the wrong magnetic order, or give one to a crystal that really has none."], "caution": "Some of these results are doubtful; see the notes after them.", "values": {"refractive_index_at_long_wavelengths": 2.0, "electronic_permittivity": 4.01, "refractive_index_at_589_nm": 2.14, "refractive_index_at_589_nm_by_polarisation": {"along a": 2.2, "along b": 2.14, "along c": 2.08}, "birefringence_at_long_wavelengths": 0.062, "birefringence_at_589_nm": 0.116, "abbe_number": null, "onset_of_direct_absorption_at_1_per_μm_eV": 2.07, "onset_above_band_gap_eV": 0.54, "onset_of_direct_absorption_at_10_per_μm_eV": 3.93, "direct_absorption_at_589_nm_per_μm": 2.2, "efficiency_of_an_ideal_solar_cell_0.5_μm_thick_by_direct_absorption_percent": 13.1}, "structure": {"cell": {"a": 7.046, "b": 10.81, "c": 6.985}, "sites": [["Na", "4c", 0, 0.0671, 0.25], ["Hg", "4c", 0, 0.4108, 0.25], ["Os", "4c", 0, 0.7607, 0.25], ["O", "8f", 0, 0.1311, 0.5619], ["O", "8g", 0.2095, 0.6786, 0.25]], "relaxed_in": "r²SCAN+rVV10", "starting_structure": "a calculated one from the Alexandria database"}, "ground_state": {"method": "r²SCAN+rVV10", "program": "dft", "energy_above_hull_meV_per_atom": 152, "magnetic_order": "antiferromagnetic"}, "notes_on_the_results": {"notes": ["Every transition is moved up by 1.24 eV, which makes the least direct gap 1.53 eV, as in HSE06. That is also its band gap.", "The transition across r²SCAN+rVV10's least direct gap is forbidden or nearly so: its Kane energy 2|p|²/m is under 0.01 eV. No transition at that point up to 3.0 eV higher has a mean Kane energy of 1 eV.", "Direct absorption that is under 1 per μm, but can still matter in a thick piece, begins at the least direct gap of 1.53 eV.", "Some polarisation reaches 1 per μm at 1.68 eV, but from 1.87 to 2.06 eV none does, and only at 2.31 eV do they all. By axis, it is first reached at 1.68 eV along a, 2.31 eV along b and 2.06 eV along c. In between, the strongest absorption falls back to 0.07 per μm, at 1.94 eV.", "Up to 9 eV, the mean ε₂, smoothed by 0.1 eV, has 6 peaks, of which the lowest in energy and the most prominent are 0.48 at 2.4 eV, 7.7 at 5.2 eV, 4.3 at 6.5 eV and 6.4 at 7.6 eV.", "Light of 589 nm lies above the direct gap, so the index there is the real part of a complex one, which we haven't tested and which can change fast with the wavelength. The mean index doesn't rise from 656 nm to 486, where it is 2.06 and 2.00, so it has no Abbe number.", "Sunlight (AM1.5G) offers 28.1 mA/cm² above the band gap of 1.53 eV, of which a film 500 nm thick on a mirror, with no reflection at its front, absorbs 11.8. With only the radiative loss of a perfect absorber with that gap, a film's efficiency would be 13.1%. That is as uncertain as the absorption near the edge.", "The shift exceeds the gap that it corrects, so the strength of the absorption near the edge is uncertain. Where that absorption is strong, the index is uncertain too, even at long wavelengths. In a magnet one shift for all transitions is crude, and those within an ion's own shell, which colour many such crystals, are missing. If p, d or f levels of Hg and Os form a band edge, spin–orbit coupling mixes them, which can brighten a weak or forbidden transition, though not one that parity forbids, and can shrink the spread between polarisations.", "A weaker band lies below the main absorption, and the onset at 1 per μm may be either's.", "HSE06 can hold up moments and open a false gap in a compound of a 4d or 5d metal that is really a metal, as many ruthenates and molybdates are.", "The remaining notes are on the crystal's structure and ground state.", "The crystal's relaxation began in space group P2_1/m with 14 atoms in the primitive cell, and ended within 0.03 Å of the higher symmetry of space group Cmcm.", "The crystal's strongest bonds, judged by their lengths, formed layers before its relaxation, and now form a three-dimensional network.", "Started from a learned potential's guess instead, DFT relaxes the crystal into another form, with space group P2_1/m and 18.56 Å³ per atom, which is 6 meV per atom lower, and which the energy above the hull doesn't count.", "The ground state's band edges weren't searched for again with spin–orbit coupling, so its gap with that may be too wide."]}, "run_times": {"this_property": ["HSE06 single point with band energies (28 atoms, 18 k-points, bands at 6 k-points, spin-polarised): 1.8 min on 16 vCPUs (Intel Xeon).", "r²SCAN+rVV10 single point with independent-particle optics (28 atoms, 168 k-points, 262 bands, k·p interpolation between the k-points, spin-polarised): 3.9 min on 16 vCPUs (Intel Xeon).", "r²SCAN+rVV10 single point with independent-particle optics (28 atoms, 168 k-points, 1 k-point for the optics, 54 empty bands, spin-polarised): 2.9 min on 16 vCPUs (Intel Xeon).", "Together these used 2.3 vCPU-hours."]}}